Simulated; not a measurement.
{"formula": "LaBi", "space_group": "Fm-3m", "property": "optical response and colour of a metal", "method": {"name": "r²SCAN+rVV10", "program": "dft", "known_error": "In our tests on 21 metals, its reflectance near 633 nm missed the measured one by 4 percentage points in the median, but by 19 to 28 in copper, TiN and AuAl₂, and in an earlier test by 38 in VN."}, "notes": ["The spectrum is that of independent particles, without local fields or spin–orbit coupling. The free electrons' damping isn't calculated, but taken as 0.1 eV. The transitions between bands are smeared by 0.1 eV, and their lifetimes, which would smooth peaks and dips, are left out.", "A reflectance is a flat surface's at normal incidence, and the colour is that of its mirror reflection in daylight. They and ε are means over polarisations. The film is free-standing and has that mean ε, and the sunlight is AM1.5G. The sphere is far smaller than the wavelength, and a value for a range is a mean over photon energy. The dip is the lowest clear local minimum from 390 to 750 nm, and its place is only rough.", "r²SCAN+rVV10 misplaces the f levels of La, so the transitions from or to them are unreliable."], "caution": "Some of these results are doubtful; see the notes after them.", "structure": {"cell": {"a": 6.626}, "sites": [["La", "4a", 0, 0, 0], ["Bi", "4b", 0.5, 0.5, 0.5]], "relaxed_in": "r²SCAN+rVV10", "starting_structure": "a calculated one from the Materials Project"}, "values": {"unscreened_plasma_energy_of_free_electrons_eV": null, "lowest_plasmon_eV": null, "interband_onset_eV": null, "reflectance_percent": {"450 nm": 39, "550 nm": 39, "633 nm": 37, "650 nm": 37}, "permittivity_at_633_nm": {"ε1": 10, "ε2": 9.6}, "dip_in_reflectance": {"wavelength_nm": 650, "reflectance_percent": 37}, "interband_ε2": {"0.5 eV": 4.7, "0.75 eV": 12, "1 eV": 12, "1.25 eV": 13, "1.5 eV": 12, "2 eV": 9.7, "3 eV": 12, "5 eV": 10}, "colour_CIELAB": {"L*": 68, "a*": -1, "b*": -1, "C*": 1}, "sunlight_absorbed_by_an_opaque_piece_percent": 60, "daylight_through_a_10_nm_film_percent": 36, "absorption_of_a_small_sphere_in_water_um2_per_um3": {"400 to 700 nm": 10, "700 to 1350 nm": 4.6}, "mean_interband_ε2_from_800_to_2500_nm": 11}, "ground_state": {"method": "r²SCAN+rVV10", "program": "dft", "energy_above_hull_meV_per_atom": 0, "magnetic_order": "none"}, "notes_on_the_results": {"notes": ["In this method it is a semimetal, whose few free carriers depend on how the Fermi level is smeared. Their plasma energy comes out about 1.1 eV, which is too rough to count as a value, and the plasmon gets none either.", "Up to 8 eV, the mean ε₂ of the transitions between bands has local peaks of 13 at 1.3 eV, 14 at 3.4 eV, 13 at 4.6 eV and 7.1 at 6.4 eV. It is already over 1 at 0.3 eV, the lowest energy that is looked at, so no onset is given.", "The absorption of a small sphere of it in water has no strong, clear peak between 0.5 and 5 eV, but rises to 49 μm² per μm³ by 5 eV. The sphere's plasmon needs ε₁ near −3.5 and a small ε₂.", "The remaining notes are on the crystal's structure and ground state.", "Spin–orbit coupling takes the ground state's density of states at the Fermi level from 0.08 to 0.16 per eV per atom."]}, "run_times": {"this_property": ["r²SCAN+rVV10 single point with independent-particle optics (2 atoms, 9×9×9 k-mesh, 32 empty bands): 15 s on 4 vCPUs (AMD EPYC)."]}}